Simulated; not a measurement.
{"formula": "KPuVCl6", "space_group": "P-31c", "property": "refractive index and optical absorption", "method": {"name": "r²SCAN+U+rVV10 by independent particles, moved to HSE06's gap, without excitons, local fields, phonons or spin–orbit coupling", "program": "dft", "known_error": "We have no test on magnets, and in our tests on 54 other crystals with direct gaps over 1.2 eV, it missed the refractive index measured below the gap by 3% on average."}, "notes": ["Spin–orbit coupling, which is left out, splits a partly filled f shell, and may change the gap and this spectrum markedly.", "The onsets share the error of HSE06's gap. We have no test on such magnets, and in our tests on four magnetic dioxides of actinides HSE06 missed the measured gap by 0.3 eV on average.", "The remaining notes are on the crystal's structure and ground state.", "A partly filled 5f shell has several states in r²SCAN, and a calculation can end in one that is up to 0.1 eV per atom above the lowest, with another gap and another ranking of the magnetic orders.", "r²SCAN puts the filled 5f levels of plutonium too high and the empty ones too low, so the real gap may be much wider than r²SCAN's, as it was by 1.5 to 2 eV in our tests of three dioxides.", "With spin–orbit coupling a gap in r²SCAN+U+rVV10 is usually too narrow, so it needn't be nearer the real one than the gap without.", "r²SCAN+U+rVV10 can choose the wrong magnetic order, or give one to a crystal that really has none."], "caution": "Some of these results are doubtful; see the notes after them.", "values": {"refractive_index_at_long_wavelengths": 1.71, "electronic_permittivity": 2.93, "refractive_index_at_589_nm": 1.75, "refractive_index_at_589_nm_by_polarisation": {"across c": 1.78, "along c": 1.7}, "birefringence_at_long_wavelengths": 0.067, "birefringence_at_589_nm": 0.1, "abbe_number": 14, "onset_of_direct_absorption_at_1_per_μm_eV": 2.78, "onset_above_band_gap_eV": 0.02, "onset_of_direct_absorption_at_10_per_μm_eV": 5.4, "direct_absorption_at_589_nm_per_μm": 0, "efficiency_of_an_ideal_solar_cell_0.5_μm_thick_by_direct_absorption_percent": 5.8}, "structure": {"cell": {"a": 6.785, "c": 13.117}, "sites": [["K", "2b", 0, 0, 0], ["Pu", "2c", "1/3", "2/3", 0.25], ["V", "2d", "2/3", "1/3", 0.25], ["Cl", "12i", 0.0256, 0.3771, 0.6384]], "relaxed_in": "r²SCAN+U+rVV10 (U = 1 eV on V)", "starting_structure": "a calculated one from the Alexandria database"}, "ground_state": {"method": "r²SCAN+U+rVV10", "program": "dft", "energy_above_hull_meV_per_atom": 53, "magnetic_order": "ferromagnetic", "kind_of_order_is_decided_in_this_method": false}, "notes_on_the_results": {"notes": ["Every transition is moved up by 1.62 eV, which makes the least direct gap 2.75 eV, as in HSE06. That is also its band gap.", "The transition across r²SCAN+U+rVV10's least direct gap, at M, is forbidden or nearly so: its Kane energy 2|p|²/m is under 0.01 eV. No transition at that point up to 3.0 eV higher has a mean Kane energy of 1 eV.", "Some polarisation reaches 1 per μm at 2.75 eV, but from 3.58 to 4.76 eV none does, and only at 4.86 eV do they all. By axis, it is first reached at 2.77 eV across c and 4.77 eV along c. In between, the strongest absorption falls back to 0.00 per μm, at 3.92 eV.", "Up to 10 eV, the mean ε₂, smoothed by 0.1 eV, has peaks of 0.63 at 3.0 eV, 1.2 at 5.6 eV, 0.65 at 6.3 eV and 3.7 at 9.0 eV.", "Sunlight (AM1.5G) offers 3.5 mA/cm² above the band gap of 2.75 eV, of which a film 500 nm thick on a mirror, with no reflection at its front, absorbs 2.6. With only the radiative loss of a perfect absorber with that gap, a film's efficiency would be 5.8%. That is as uncertain as the absorption near the edge.", "The shift exceeds the gap that it corrects, so the strength of the absorption near the edge is uncertain. Where that absorption is strong, the index is uncertain too, even at long wavelengths. In a magnet one shift for all transitions is crude, and those within an ion's own shell, which colour many such crystals, are missing. Its magnetic order, with its orbitals, has less symmetry than the given structure, and so adds to any difference between polarisations. Domains, or warmth, would average that part out. With Pu, spin–orbit coupling could lower the edge by anything from almost nothing to about 1.2 eV, and no value from this spectrum is corrected for that. If p, d or f levels of Pu form a band edge, spin–orbit coupling mixes them, which can brighten a weak or forbidden transition, though not one that parity forbids, and can shrink the spread between polarisations. r²SCAN+U+rVV10 misplaces the f levels of Pu, so the transitions from or to them are unreliable.", "The order of its spins splits polarisations that the given structure makes alike, so the spread of the onsets is unsure, and the birefringence may owe something to that order.", "A weaker band lies below the main absorption, and the onset at 1 per μm may be either's.", "The remaining notes are on the crystal's structure and ground state.", "The ground state's moments on plutonium are the spins alone, without the orbital moments that spin–orbit coupling brings. The real moments on plutonium, and their order, may be quite different, or they may vanish.", "The magnetic order is undecided, since the lowest states are too close to rank with confidence.", "The gap depends on the order: in r²SCAN+U+rVV10 and on the same k-points, another state, with a net moment of 5.0 μB per formula unit, has a gap that is 0.09 eV narrower.", "A distortion to a lower symmetry shifts atoms by up to 0.02 Å, which is averaged out in the structure that is given."]}, "run_times": {"this_property": ["HSE06 single point with band energies, 2 runs (18 atoms, 18 k-points, bands at 8 k-points, spin-polarised): 12 to 15 min each on 32 vCPUs (Intel Xeon).", "PBEsol+U single point, 2 runs (18 atoms, 9 k-points, spin-polarised): 41 to 91 s each on 4 vCPUs (Intel Xeon).", "PBEsol+U search for the lowest filling of the orbitals (18 atoms, 9 k-points, spin-polarised, light settings): 2.8 min on 4 vCPUs (Intel Xeon).", "r²SCAN+U+rVV10 single point with independent-particle optics (18 atoms, 96 k-points, 127 empty bands, k·p interpolation between the k-points, spin-polarised): 38 min on 32 vCPUs (Intel Xeon).", "r²SCAN+U+rVV10 single point with independent-particle optics (18 atoms, 96 k-points, 1 k-point for the optics, 63 empty bands, spin-polarised): 7.9 min on 16 vCPUs (Intel Xeon).", "Together these used 37 vCPU-hours."]}}